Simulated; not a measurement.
{"molecule": "TiF4(OH2)", "what": "The cross section and rate for the ionisation of aquatetrafluorotitanium by electrons, with its polarisability, in the gas", "formula": "H2F4OTi", "ligands": {"OH2": "aqua"}, "about": "Each species is calculated as one molecule in vacuum, in its lowest form found. Molecules are chosen to fill series, and some have never been made.", "series": ["The ions of MF4(OH2), in the gas", "The ions of Ti(OH2)X4, in the gas", "The ions of TiF4L (L neutral), in the gas"], "method": {"structure": "The lowest form found of the neutral, a singlet, from starts that the learned potential OrbMol-v2 proposed. It was relaxed in ωB97X-D3(BJ), in PySCF.", "cross_section": "The binary-encounter-Bethe (BEB) model of Kim and Rudd (Phys. Rev. A 50, 3954), a formula with no fitted constant, on the binding and kinetic energies of Hartree–Fock orbitals from PySCF 2.15.1. Those are in def2-TZVP. The level with the largest share (94%) of the orbital that ωB97X-D3(BJ)'s ion lacks is moved to ωB97M-V's vertical ionisation energy, as is any that lies above that, and the others keep Hartree–Fock's energies, which are often too deep. The rates depend strongly on those levels, so they're rougher than the peak. It's the total over all the ions that a collision gives, but leaves out excitation followed by autoionisation. Orbitals of like energies are listed together. Atoms beyond Ne have that basis uncontracted, and SBKJC core potentials, after Huo and Kim (Chem. Phys. Lett. 319, 576). Ionisation from those cores is left out.", "on_G₀W₀'s_levels": "The same sum, on ωB97X-D3(BJ)'s orbitals in that basis, with their binding energies from PySCF's G₀W₀ (density-fitted, by analytic continuation), and with no level moved. Each estimates a band of the photoelectron spectrum, without spin–orbit coupling, though beyond about 20 eV a real band often breaks up into satellites. Levels that DFT puts deeper than 40 eV only keep DFT's energies, and are marked so. A level's make-up is Löwdin's, in the free atoms' orbitals.", "dipole_and_polarisability": "ωB97M-V without its VV10 term, in PySCF, with all electrons in x2c-TZVPPall and diffuse functions. The polarisability is the electronic part alone, from the dipole in small static fields."}, "checks_against_measurements": ["On 1 measured peak cross section of a transition metal's compound, BEB on Hartree–Fock's levels is off by 0.30 Å² (2.0%), but that is too few to judge. BEB on G₀W₀'s levels is off by 9.7%.", "The rates, and the cross sections away from the peak, aren't checked.", "On 23 measured first photoelectron bands of transition metals' compounds (mostly closed shells), G₀W₀ is off by a mean of 0.25 eV (2.6%) and at most 0.7 eV, which passes the limit of 5% that was set beforehand. Their deeper levels aren't checked.", "On 16 measured polarisabilities (of hydrides, halides, three metallocenes and OsO4), ωB97M-V is off by a mean of 0.31 Å³ (3.6%), which passes the limit of 6% that was set beforehand, as do its trends. It had no case like this one, so this counts as unchecked."], "vertical_ionisation_energy_eV": {"ωB97M-V": 13.71, "PBE0-D3(BJ)": 13.26, "r²SCAN-D4": 12.69, "B2GP-PLYP-D3(BJ)": 13.99, "CCSD(T)": 14.02}, "Hartree–Fock_orbitals_[binding_eV,kinetic_eV,electrons]": [[16.1, 71.0, 2, "moved to the ionisation energy"], [17.0, 85.9, 4], [17.4, 81.3, 4], [17.8, 81.6, 4], [18.3, 80.3, 4], [18.7, 75.2, 2], [18.9, 83.2, 6], [19.4, 63.3, 2], [22.0, 49.6, 2], [39.2, 72.1, 2], [42.2, 107.6, 8], [55.6, 66.5, 6], [85.8, 37.8, 2], [561.9, 794.4, 2], [715.3, 1013.4, 8]], "BEB_cross_section_Å²": {"15 eV": 0.0482, "20 eV": 0.69, "30 eV": 3.3, "50 eV": 6.24, "70 eV": 7.61, "100 eV": 8.36, "200 eV": 7.88, "500 eV": 5.31, "1000 eV": 3.41}, "its_peak": {"eV": 121, "Å²": 8.45}, "BEB_rate_coefficient_for_Maxwellian_electrons_m³_per_s": {"kT = 2 eV": {"value": 1.3e-17, "with_the_methods'_highest_and_lowest_ionisation_energies": [1.2e-17, 1.9e-17]}, "kT = 3 eV": {"value": 2.5e-16, "with_the_methods'_highest_and_lowest_ionisation_energies": [2.4e-16, 3e-16]}, "kT = 5 eV": {"value": 3.4e-15, "with_the_methods'_highest_and_lowest_ionisation_energies": [3.3e-15, 3.7e-15]}, "kT = 10 eV": {"value": 3.1e-14, "with_the_methods'_highest_and_lowest_ionisation_energies": [3e-14, 3.2e-14]}}, "on_G₀W₀'s_levels": {"G₀W₀_levels_[binding_eV,kinetic_eV,electrons,make-up]": [[14.1, 74.7, 2, "68% O 2p, 32% F 2p"], [14.6, 88.3, 4, "98% F 2p"], [15.0, 84.1, 4, "88% F 2p"], [15.3, 82.8, 4, "92% F 2p"], [15.7, 84.8, 2, "88% F 2p"], [16.2, 81.1, 8, "79% F 2p"], [16.4, 85.3, 2, "80% F 2p"], [17.4, 63.0, 2, "59% O 2p, 22% F 2p"], [20.9, 50.3, 2, "69% O 2p, 27% H 1s"], [34.4, 72.9, 2, "70% O 2s, 24% H 1s"], [36.0, 109.2, 8, "90% F 2s"], [47.4, 65.2, 6, "95% Ti 3p", "DFT's"], [72.5, 37.1, 2, "98% Ti 3s", "DFT's"], [525.1, 793.8, 2, "100% O 1s", "DFT's"], [673.7, 1012.9, 8, "100% F 1s", "DFT's"]], "BEB_cross_section_Å²": {"15 eV": 0.0549, "20 eV": 1.64, "30 eV": 4.76, "50 eV": 8.09, "70 eV": 9.57, "100 eV": 10.3, "200 eV": 9.45, "500 eV": 6.26, "1000 eV": 3.99}, "its_peak": {"eV": 112, "Å²": 10.3}, "BEB_rate_coefficient_for_Maxwellian_electrons_m³_per_s": {"kT = 2 eV": 3.1e-17, "kT = 3 eV": 5.2e-16, "kT = 5 eV": 5.8e-15, "kT = 10 eV": 4.5e-14}, "agreement": "Its first level, at 14.11 eV, is 3% above ωB97M-V's vertical ionisation energy. Its peak is 22% above that on Hartree–Fock's levels, and its rate at kT = 3 eV is 107% above theirs."}, "in_ωB97M-V": {"dipole_moment_D": 4.3, "mean_polarisability_Å³": 6.26}, "atoms_in_ωB97X-D3(BJ)_Å": "Ti 0.000 0.000 0.000; F 0.923 -1.483 0.112; F -1.628 -0.645 0.267; F 0.683 0.921 1.324; F 0.474 0.515 -1.627; O -1.301 1.882 -0.294; H -2.242 1.708 -0.177; H -1.184 2.283 -1.163", "run_times": ["ωB97X-D3(BJ) relaxations of a neutral species, with its vibrations, and its single points in four functionals and with spin–orbit coupling, and its ions at that structure, its Hartree–Fock orbitals and its dipole in small fields, in PySCF (8 atoms): 1,017 s on 4 vCPUs (AMD EPYC).", "ωB97X-D3(BJ) single points of a neutral and its cation, with the neutral's Hartree–Fock orbitals and G0W0 levels, in PySCF (8 atoms): 83 s on 4 vCPUs (Intel Xeon)."]}